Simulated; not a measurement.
{"formula": "NiPd6Pt2", "space_group": "C2/m", "property": "plasma frequency and Fermi velocity", "method": {"name": "r²SCAN", "program": "The DFT code and BoltzTraP2 26.3.1", "known_error": "In our tests on 28 metals, its plasma frequencies missed the measured ones by 13% in the median and were mostly too high, most of all in the magnets Fe and FeSn, at 1.7 and 2.6 times the measured."}, "notes": ["The sums over the Fermi surface are at 300 K, without spin–orbit coupling. The plasma frequency is Drude's, unscreened. All electrons are taken to have one mean free path λ, which isn't calculated. Correlations that make electrons heavier are left out.", "These are the figures of the magnetic order that is given, and can change much with that order.", "The remaining notes are on the crystal's structure and ground state.", "r²SCAN can give a metal moments that are too large, or that the real one lacks, and can choose the wrong order."], "caution": "Some of these results are doubtful; see the notes after them.", "values": {"plasma_frequency_eV": 4.8, "rms_fermi_velocity_1e5_m_per_s": 3.43, "resistivity_times_mean_free_path_1e-16_ohm_m2": 9.27, "lowest_plasma_frequency_eV": 4.39, "highest_plasma_frequency_eV": 5.08, "resistivity_times_mean_free_path_along_best_axis_1e-16_ohm_m2": 8.53, "resistivity_times_mean_free_path_along_worst_axis_1e-16_ohm_m2": 10.5, "spin_polarisation_of_current_percent": 19}, "structure": {"cell": {"a": 11.621, "b": 3.897, "c": 6.131, "beta": 108.1}, "sites": [["Ni", "2a", 0, 0, 0], ["Pd", "4i", 0.1097, 0, 0.6768], ["Pd", "4i", 0.2206, 0, 0.3317], ["Pd", "4i", 0.3375, 0, 0.9977], ["Pt", "4i", 0.446, 0, 0.6702]], "relaxed_in": "r²SCAN", "starting_structure": "a calculated one from the Alexandria database"}, "ground_state": {"method": "r²SCAN", "program": "dft", "energy_above_hull_meV_per_atom": 24, "magnetic_order": "ferromagnetic"}, "notes_on_the_results": {"notes": ["The plasma frequency is 5.08 eV along b, 4.92 at 8° from a and 4.39 at 8° from the normal to the ab plane, with a root mean square of 4.80.", "The resistivity times λ is 8.53 × 10⁻¹⁶ Ω m² along b, 8.98 at 11° from a and 10.5 at 11° from the normal to the ab plane, with a harmonic mean of 9.27.", "The mean plasma frequency is 3.70 eV for the majority spin and 3.06 eV for the minority spin, which add in squares. In these sums the two spins have 0.43 and 0.67 states per eV and atom, with root-mean-square velocities of 4.21 and 2.81 × 10⁵ m/s. With one relaxation time, the current's spin polarisation is 19%, in favour of the majority spin.", "A check of the slopes at some points suggests that the interpolation makes the plasma frequency about 4% too low."]}, "run_times": {"this_property": ["r²SCAN single point with band energies, 41 runs (9 atoms, 720 k-points, spin-polarised): from 46 s (bands at 164 k-points) to 2.2 min (bands at 437 k-points) on 16 vCPUs, summing to 42 min.", "BoltzTraP2, band interpolation and Boltzmann transport, 3 runs (9 atoms, 19 bands): from 23 s (164 irreducible k-points) to 35 s (1,171 irreducible k-points) on 4 vCPUs (AMD EPYC), summing to 86 s.", "BoltzTraP2, band interpolation and Boltzmann transport, 2 runs (9 atoms, 19 bands): 59 s (3,350 irreducible k-points) and 5.6 min (10,432 irreducible k-points) on 32 vCPUs.", "Together these used 15 vCPU-hours."]}}